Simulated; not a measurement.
{"series": "2 H, at the vacancy that N104 leaves in a stack of Si₃N₄ on the polar faces of Al₀.₂₅Ga₀.₇₅N, and in stacks of the same bonding, by the channel's share of Al", "what_changes": "the channel's share of Al", "about": "These values are gathered from the members' own records, and the series may have further members that aren't given here. A pair of members is compared in the methods that have both. The methods disagree on it if two put it in opposite orders, each by more than any stated margin, and it's otherwise too close to tell if one is within that margin. Signs are counted likewise. A percentage is null where the mean size is within the margin. Agreement between methods doesn't show that they're right.", "quantities": [{"quantity": "the binding energy against the free atoms or radicals, in eV, with the Fermi level at mid-gap in the material that each member names", "methods_and_checks": [{"for": ["0%: a vacancy of N, with GaN"], "about": "Plane-wave PAW DFT, with waves that fade out about a cutoff of 510 eV and end at 561, the one k-point (¼, ¼, ¼) and 0.01 eV of Gaussian smearing. The meta-GGA r²SCAN and the screened hybrid HSE06 each relaxed all the atoms, at a fixed lattice. The learned potential PET-MAD proposed the forms. Each defect is in its lowest held charge, and a group such as OH is whole unless a note says otherwise. A layer's band edges are calculated apart, in the same functional on a k-mesh, and lined up by the potential at its inner atoms. They are the bulk material's, and lack a thin layer's confinement, though a monolayer's are those of the lone sheet. A crystal's have r²SCAN's shift from spin–orbit coupling, which nothing else has, and a glass's lie in the tails of its bands. Against 10 measured activation energies of H₂'s reaction with dangling bonds and of the H's loss, with zero-point terms, HSE06 was 0.35 eV off on average (16% of their size). That missed our marks, but beat predicting no change between like cases. The others' mean misses were: HISS 0.36 eV (17%), r²SCAN 0.39 eV (18%). At the Si and Ge of a channel, its barriers counted from H₂ in the gas were on average 0.33 eV too low (21%), and its energies to free an H atom 0.48 eV too high (18%). Some of the measured barriers count from H₂ dissolved in the oxide, which could move that first error by 0.1 eV (6%) either way. Those are all in Si, SiGe, SiC or SiO₂, and no other material's, passivant's or step's energy was checked. r²SCAN's anharmonic X–H stretches were on average 2.6% from 12 measured ones, some of them on free surfaces. That failed our check, as it did no better between like cases than predicting no change. Against 10 measured levels of dangling bonds at Si and SiC under SiO₂, HSE06 was 0.58 eV off on average (28% of the gap). That failed our check, as it did no better between like cases than predicting no change. On Si its +1/0 levels were on average 0.31 eV too low (28%), and its 0/−1 levels 0.13 eV too high (12%). On SiC those of a C adatom over a second-layer C, which may not be the measured centre, were 2.01 eV too high (62%). On the hollow site, which was tried afterwards, its +1/0 level was 0.43 eV too low (13%), and its 0/−1 level 0.92 eV too high (28%). Against 46 measured levels of main-group defects in bulk crystals, placed in the middle of such stacks' channels, HSE06 gave a value for 43, and was 0.13 eV off on average (7% of the gap). That missed our marks, but beat predicting no change between like cases. Against 24 measured levels of transition metals placed likewise, HSE06 was 0.18 eV off on average (13% of the gap). That passed our check. Against 9 measured levels in insulators, which are less surely assigned, HSE06 gave a value for 7, and was 0.54 eV off on average (8% of the insulator's calculated gap), mostly too low. That missed our marks, but beat predicting no change between like cases. Against 36 measured valence offsets at insulators, HSE06 was 0.73 eV off on average (36% of their size), mostly too low. That missed our marks, but beat predicting no change between like cases. HSE06's isotropic hyperfine couplings were a median of 22% from 9 measured ones. That missed our marks, but beat predicting no change between like cases. For Si₃N₄ on the polar faces of GaN, the HSE06 barrier for holes from amorphous Si₃N₄ into GaN, at its (0001) face, is 0.10 eV (23%) over the median of 4 laboratories' measurements, which span 1.6 eV. For Si₃N₄ on the polar faces of GaN, the HSE06 barrier for holes from GaN into amorphous Si₃N₄, at its (000-1) face, is 0.51 eV (11% of the latter layer's calculated gap) under the median of 2 laboratories' measurements. At the nitride's K centre (a dangling bond on Si with three N behind it), HSE06 had the neutral's spin on that Si, as measured, at 6 of 6 sites, and the measured negative U at 2 of 6 sites (with no value at 1). The mean of its two levels was 1.22 eV too low (27% of the gap). This is no independent check. "}, {"for": ["25%: a vacancy of N, with Al₀.₂₅Ga₀.₇₅N"], "about": "Plane-wave PAW DFT, with waves that fade out about a cutoff of 510 eV and end at 561, the one k-point (¼, ¼, ¼) and 0.01 eV of Gaussian smearing. The meta-GGA r²SCAN and the screened hybrid HSE06 each relaxed all the atoms, at a fixed lattice. The learned potential PET-MAD proposed the forms. Each defect is in its lowest held charge, and a group such as OH is whole unless a note says otherwise. A layer's band edges are calculated apart, in the same functional on a k-mesh, and lined up by the potential at its inner atoms. They are the bulk material's, and lack a thin layer's confinement, though a monolayer's are those of the lone sheet. A crystal's have r²SCAN's shift from spin–orbit coupling, which nothing else has, and a glass's lie in the tails of its bands. Against 10 measured activation energies of H₂'s reaction with dangling bonds and of the H's loss, with zero-point terms, HSE06 was 0.35 eV off on average (16% of their size). That missed our marks, but beat predicting no change between like cases. The others' mean misses were: HISS 0.36 eV (17%), r²SCAN 0.39 eV (18%). At the Si and Ge of a channel, its barriers counted from H₂ in the gas were on average 0.33 eV too low (21%), and its energies to free an H atom 0.48 eV too high (18%). Some of the measured barriers count from H₂ dissolved in the oxide, which could move that first error by 0.1 eV (6%) either way. Those are all in Si, SiGe, SiC or SiO₂, and no other material's, passivant's or step's energy was checked. r²SCAN's anharmonic X–H stretches were on average 2.6% from 12 measured ones, some of them on free surfaces. That failed our check, as it did no better between like cases than predicting no change. Against 10 measured levels of dangling bonds at Si and SiC under SiO₂, HSE06 was 0.58 eV off on average (28% of the gap). That failed our check, as it did no better between like cases than predicting no change. On Si its +1/0 levels were on average 0.31 eV too low (28%), and its 0/−1 levels 0.13 eV too high (12%). On SiC those of a C adatom over a second-layer C, which may not be the measured centre, were 2.01 eV too high (62%). On the hollow site, which was tried afterwards, its +1/0 level was 0.43 eV too low (13%), and its 0/−1 level 0.92 eV too high (28%). Against 46 measured levels of main-group defects in bulk crystals, placed in the middle of such stacks' channels, HSE06 gave a value for 43, and was 0.13 eV off on average (7% of the gap). That missed our marks, but beat predicting no change between like cases. Against 24 measured levels of transition metals placed likewise, HSE06 was 0.18 eV off on average (13% of the gap). That passed our check. Against 9 measured levels in insulators, which are less surely assigned, HSE06 gave a value for 7, and was 0.54 eV off on average (8% of the insulator's calculated gap), mostly too low. That missed our marks, but beat predicting no change between like cases. Against 36 measured valence offsets at insulators, HSE06 was 0.73 eV off on average (36% of their size), mostly too low. That missed our marks, but beat predicting no change between like cases. HSE06's isotropic hyperfine couplings were a median of 22% from 9 measured ones. That missed our marks, but beat predicting no change between like cases. For Si₃N₄ on the polar faces of Al₀.₂₅Ga₀.₇₅N, the HSE06 barrier for holes from Al₀.₂₅Ga₀.₇₅N into amorphous Si₃N₄, at its (0001) face, is 0.83 eV (19% of the latter layer's calculated gap) under one laboratory's measurement. For Si₃N₄ on the polar faces of Al₀.₂₅Ga₀.₇₅N, the HSE06 barrier for electrons from Al₀.₂₅Ga₀.₇₅N into amorphous Si₃N₄, at its (0001) face, is 0.70 eV (94%) over one laboratory's measurement. At the nitride's K centre (a dangling bond on Si with three N behind it), HSE06 had the neutral's spin on that Si, as measured, at 6 of 6 sites, and the measured negative U at 2 of 6 sites (with no value at 1). The mean of its two levels was 1.22 eV too low (27% of the gap). This is no independent check. "}]}, {"quantity": "the energy that passivation takes up, in eV, with atoms exchanged with their elements and the Fermi level at mid-gap in the material that each member names", "methods_and_checks": [{"for": ["0%: a vacancy of N, with GaN"], "about": "Plane-wave PAW DFT, with waves that fade out about a cutoff of 510 eV and end at 561, the one k-point (¼, ¼, ¼) and 0.01 eV of Gaussian smearing. The meta-GGA r²SCAN and the screened hybrid HSE06 each relaxed all the atoms, at a fixed lattice. The learned potential PET-MAD proposed the forms. Each defect is in its lowest held charge, and a group such as OH is whole unless a note says otherwise. A layer's band edges are calculated apart, in the same functional on a k-mesh, and lined up by the potential at its inner atoms. They are the bulk material's, and lack a thin layer's confinement, though a monolayer's are those of the lone sheet. A crystal's have r²SCAN's shift from spin–orbit coupling, which nothing else has, and a glass's lie in the tails of its bands. Against 10 measured activation energies of H₂'s reaction with dangling bonds and of the H's loss, with zero-point terms, HSE06 was 0.35 eV off on average (16% of their size). That missed our marks, but beat predicting no change between like cases. The others' mean misses were: HISS 0.36 eV (17%), r²SCAN 0.39 eV (18%). At the Si and Ge of a channel, its barriers counted from H₂ in the gas were on average 0.33 eV too low (21%), and its energies to free an H atom 0.48 eV too high (18%). Some of the measured barriers count from H₂ dissolved in the oxide, which could move that first error by 0.1 eV (6%) either way. Those are all in Si, SiGe, SiC or SiO₂, and no other material's, passivant's or step's energy was checked. r²SCAN's anharmonic X–H stretches were on average 2.6% from 12 measured ones, some of them on free surfaces. That failed our check, as it did no better between like cases than predicting no change. Against 10 measured levels of dangling bonds at Si and SiC under SiO₂, HSE06 was 0.58 eV off on average (28% of the gap). That failed our check, as it did no better between like cases than predicting no change. On Si its +1/0 levels were on average 0.31 eV too low (28%), and its 0/−1 levels 0.13 eV too high (12%). On SiC those of a C adatom over a second-layer C, which may not be the measured centre, were 2.01 eV too high (62%). On the hollow site, which was tried afterwards, its +1/0 level was 0.43 eV too low (13%), and its 0/−1 level 0.92 eV too high (28%). Against 46 measured levels of main-group defects in bulk crystals, placed in the middle of such stacks' channels, HSE06 gave a value for 43, and was 0.13 eV off on average (7% of the gap). That missed our marks, but beat predicting no change between like cases. Against 24 measured levels of transition metals placed likewise, HSE06 was 0.18 eV off on average (13% of the gap). That passed our check. Against 9 measured levels in insulators, which are less surely assigned, HSE06 gave a value for 7, and was 0.54 eV off on average (8% of the insulator's calculated gap), mostly too low. That missed our marks, but beat predicting no change between like cases. Against 36 measured valence offsets at insulators, HSE06 was 0.73 eV off on average (36% of their size), mostly too low. That missed our marks, but beat predicting no change between like cases. HSE06's isotropic hyperfine couplings were a median of 22% from 9 measured ones. That missed our marks, but beat predicting no change between like cases. For Si₃N₄ on the polar faces of GaN, the HSE06 barrier for holes from amorphous Si₃N₄ into GaN, at its (0001) face, is 0.10 eV (23%) over the median of 4 laboratories' measurements, which span 1.6 eV. For Si₃N₄ on the polar faces of GaN, the HSE06 barrier for holes from GaN into amorphous Si₃N₄, at its (000-1) face, is 0.51 eV (11% of the latter layer's calculated gap) under the median of 2 laboratories' measurements. At the nitride's K centre (a dangling bond on Si with three N behind it), HSE06 had the neutral's spin on that Si, as measured, at 6 of 6 sites, and the measured negative U at 2 of 6 sites (with no value at 1). The mean of its two levels was 1.22 eV too low (27% of the gap). This is no independent check. "}, {"for": ["25%: a vacancy of N, with Al₀.₂₅Ga₀.₇₅N"], "about": "Plane-wave PAW DFT, with waves that fade out about a cutoff of 510 eV and end at 561, the one k-point (¼, ¼, ¼) and 0.01 eV of Gaussian smearing. The meta-GGA r²SCAN and the screened hybrid HSE06 each relaxed all the atoms, at a fixed lattice. The learned potential PET-MAD proposed the forms. Each defect is in its lowest held charge, and a group such as OH is whole unless a note says otherwise. A layer's band edges are calculated apart, in the same functional on a k-mesh, and lined up by the potential at its inner atoms. They are the bulk material's, and lack a thin layer's confinement, though a monolayer's are those of the lone sheet. A crystal's have r²SCAN's shift from spin–orbit coupling, which nothing else has, and a glass's lie in the tails of its bands. Against 10 measured activation energies of H₂'s reaction with dangling bonds and of the H's loss, with zero-point terms, HSE06 was 0.35 eV off on average (16% of their size). That missed our marks, but beat predicting no change between like cases. The others' mean misses were: HISS 0.36 eV (17%), r²SCAN 0.39 eV (18%). At the Si and Ge of a channel, its barriers counted from H₂ in the gas were on average 0.33 eV too low (21%), and its energies to free an H atom 0.48 eV too high (18%). Some of the measured barriers count from H₂ dissolved in the oxide, which could move that first error by 0.1 eV (6%) either way. Those are all in Si, SiGe, SiC or SiO₂, and no other material's, passivant's or step's energy was checked. r²SCAN's anharmonic X–H stretches were on average 2.6% from 12 measured ones, some of them on free surfaces. That failed our check, as it did no better between like cases than predicting no change. Against 10 measured levels of dangling bonds at Si and SiC under SiO₂, HSE06 was 0.58 eV off on average (28% of the gap). That failed our check, as it did no better between like cases than predicting no change. On Si its +1/0 levels were on average 0.31 eV too low (28%), and its 0/−1 levels 0.13 eV too high (12%). On SiC those of a C adatom over a second-layer C, which may not be the measured centre, were 2.01 eV too high (62%). On the hollow site, which was tried afterwards, its +1/0 level was 0.43 eV too low (13%), and its 0/−1 level 0.92 eV too high (28%). Against 46 measured levels of main-group defects in bulk crystals, placed in the middle of such stacks' channels, HSE06 gave a value for 43, and was 0.13 eV off on average (7% of the gap). That missed our marks, but beat predicting no change between like cases. Against 24 measured levels of transition metals placed likewise, HSE06 was 0.18 eV off on average (13% of the gap). That passed our check. Against 9 measured levels in insulators, which are less surely assigned, HSE06 gave a value for 7, and was 0.54 eV off on average (8% of the insulator's calculated gap), mostly too low. That missed our marks, but beat predicting no change between like cases. Against 36 measured valence offsets at insulators, HSE06 was 0.73 eV off on average (36% of their size), mostly too low. That missed our marks, but beat predicting no change between like cases. HSE06's isotropic hyperfine couplings were a median of 22% from 9 measured ones. That missed our marks, but beat predicting no change between like cases. For Si₃N₄ on the polar faces of Al₀.₂₅Ga₀.₇₅N, the HSE06 barrier for holes from Al₀.₂₅Ga₀.₇₅N into amorphous Si₃N₄, at its (0001) face, is 0.83 eV (19% of the latter layer's calculated gap) under one laboratory's measurement. For Si₃N₄ on the polar faces of Al₀.₂₅Ga₀.₇₅N, the HSE06 barrier for electrons from Al₀.₂₅Ga₀.₇₅N into amorphous Si₃N₄, at its (0001) face, is 0.70 eV (94%) over one laboratory's measurement. At the nitride's K centre (a dangling bond on Si with three N behind it), HSE06 had the neutral's spin on that Si, as measured, at 6 of 6 sites, and the measured negative U at 2 of 6 sites (with no value at 1). The mean of its two levels was 1.22 eV too low (27% of the gap). This is no independent check. "}]}, {"quantity": "the level +3/+2 with the passivant, in eV over the valence edge of the material that each member names", "methods_and_checks": [{"for": ["0%: a vacancy of N, with GaN"], "about": "Plane-wave PAW DFT, with waves that fade out about a cutoff of 510 eV and end at 561, the one k-point (¼, ¼, ¼) and 0.01 eV of Gaussian smearing. The meta-GGA r²SCAN and the screened hybrid HSE06 each relaxed all the atoms, at a fixed lattice. The learned potential PET-MAD proposed the forms. Each defect is in its lowest held charge, and a group such as OH is whole unless a note says otherwise. A layer's band edges are calculated apart, in the same functional on a k-mesh, and lined up by the potential at its inner atoms. They are the bulk material's, and lack a thin layer's confinement, though a monolayer's are those of the lone sheet. A crystal's have r²SCAN's shift from spin–orbit coupling, which nothing else has, and a glass's lie in the tails of its bands. Against 10 measured activation energies of H₂'s reaction with dangling bonds and of the H's loss, with zero-point terms, HSE06 was 0.35 eV off on average (16% of their size). That missed our marks, but beat predicting no change between like cases. The others' mean misses were: HISS 0.36 eV (17%), r²SCAN 0.39 eV (18%). At the Si and Ge of a channel, its barriers counted from H₂ in the gas were on average 0.33 eV too low (21%), and its energies to free an H atom 0.48 eV too high (18%). Some of the measured barriers count from H₂ dissolved in the oxide, which could move that first error by 0.1 eV (6%) either way. Those are all in Si, SiGe, SiC or SiO₂, and no other material's, passivant's or step's energy was checked. r²SCAN's anharmonic X–H stretches were on average 2.6% from 12 measured ones, some of them on free surfaces. That failed our check, as it did no better between like cases than predicting no change. Against 10 measured levels of dangling bonds at Si and SiC under SiO₂, HSE06 was 0.58 eV off on average (28% of the gap). That failed our check, as it did no better between like cases than predicting no change. On Si its +1/0 levels were on average 0.31 eV too low (28%), and its 0/−1 levels 0.13 eV too high (12%). On SiC those of a C adatom over a second-layer C, which may not be the measured centre, were 2.01 eV too high (62%). On the hollow site, which was tried afterwards, its +1/0 level was 0.43 eV too low (13%), and its 0/−1 level 0.92 eV too high (28%). Against 46 measured levels of main-group defects in bulk crystals, placed in the middle of such stacks' channels, HSE06 gave a value for 43, and was 0.13 eV off on average (7% of the gap). That missed our marks, but beat predicting no change between like cases. Against 24 measured levels of transition metals placed likewise, HSE06 was 0.18 eV off on average (13% of the gap). That passed our check. Against 9 measured levels in insulators, which are less surely assigned, HSE06 gave a value for 7, and was 0.54 eV off on average (8% of the insulator's calculated gap), mostly too low. That missed our marks, but beat predicting no change between like cases. Against 36 measured valence offsets at insulators, HSE06 was 0.73 eV off on average (36% of their size), mostly too low. That missed our marks, but beat predicting no change between like cases. HSE06's isotropic hyperfine couplings were a median of 22% from 9 measured ones. That missed our marks, but beat predicting no change between like cases. For Si₃N₄ on the polar faces of GaN, the HSE06 barrier for holes from amorphous Si₃N₄ into GaN, at its (0001) face, is 0.10 eV (23%) over the median of 4 laboratories' measurements, which span 1.6 eV. For Si₃N₄ on the polar faces of GaN, the HSE06 barrier for holes from GaN into amorphous Si₃N₄, at its (000-1) face, is 0.51 eV (11% of the latter layer's calculated gap) under the median of 2 laboratories' measurements. At the nitride's K centre (a dangling bond on Si with three N behind it), HSE06 had the neutral's spin on that Si, as measured, at 6 of 6 sites, and the measured negative U at 2 of 6 sites (with no value at 1). The mean of its two levels was 1.22 eV too low (27% of the gap). This is no independent check. "}, {"for": ["25%: a vacancy of N, with Al₀.₂₅Ga₀.₇₅N"], "about": "Plane-wave PAW DFT, with waves that fade out about a cutoff of 510 eV and end at 561, the one k-point (¼, ¼, ¼) and 0.01 eV of Gaussian smearing. The meta-GGA r²SCAN and the screened hybrid HSE06 each relaxed all the atoms, at a fixed lattice. The learned potential PET-MAD proposed the forms. Each defect is in its lowest held charge, and a group such as OH is whole unless a note says otherwise. A layer's band edges are calculated apart, in the same functional on a k-mesh, and lined up by the potential at its inner atoms. They are the bulk material's, and lack a thin layer's confinement, though a monolayer's are those of the lone sheet. A crystal's have r²SCAN's shift from spin–orbit coupling, which nothing else has, and a glass's lie in the tails of its bands. Against 10 measured activation energies of H₂'s reaction with dangling bonds and of the H's loss, with zero-point terms, HSE06 was 0.35 eV off on average (16% of their size). That missed our marks, but beat predicting no change between like cases. The others' mean misses were: HISS 0.36 eV (17%), r²SCAN 0.39 eV (18%). At the Si and Ge of a channel, its barriers counted from H₂ in the gas were on average 0.33 eV too low (21%), and its energies to free an H atom 0.48 eV too high (18%). Some of the measured barriers count from H₂ dissolved in the oxide, which could move that first error by 0.1 eV (6%) either way. Those are all in Si, SiGe, SiC or SiO₂, and no other material's, passivant's or step's energy was checked. r²SCAN's anharmonic X–H stretches were on average 2.6% from 12 measured ones, some of them on free surfaces. That failed our check, as it did no better between like cases than predicting no change. Against 10 measured levels of dangling bonds at Si and SiC under SiO₂, HSE06 was 0.58 eV off on average (28% of the gap). That failed our check, as it did no better between like cases than predicting no change. On Si its +1/0 levels were on average 0.31 eV too low (28%), and its 0/−1 levels 0.13 eV too high (12%). On SiC those of a C adatom over a second-layer C, which may not be the measured centre, were 2.01 eV too high (62%). On the hollow site, which was tried afterwards, its +1/0 level was 0.43 eV too low (13%), and its 0/−1 level 0.92 eV too high (28%). Against 46 measured levels of main-group defects in bulk crystals, placed in the middle of such stacks' channels, HSE06 gave a value for 43, and was 0.13 eV off on average (7% of the gap). That missed our marks, but beat predicting no change between like cases. Against 24 measured levels of transition metals placed likewise, HSE06 was 0.18 eV off on average (13% of the gap). That passed our check. Against 9 measured levels in insulators, which are less surely assigned, HSE06 gave a value for 7, and was 0.54 eV off on average (8% of the insulator's calculated gap), mostly too low. That missed our marks, but beat predicting no change between like cases. Against 36 measured valence offsets at insulators, HSE06 was 0.73 eV off on average (36% of their size), mostly too low. That missed our marks, but beat predicting no change between like cases. HSE06's isotropic hyperfine couplings were a median of 22% from 9 measured ones. That missed our marks, but beat predicting no change between like cases. For Si₃N₄ on the polar faces of Al₀.₂₅Ga₀.₇₅N, the HSE06 barrier for holes from Al₀.₂₅Ga₀.₇₅N into amorphous Si₃N₄, at its (0001) face, is 0.83 eV (19% of the latter layer's calculated gap) under one laboratory's measurement. For Si₃N₄ on the polar faces of Al₀.₂₅Ga₀.₇₅N, the HSE06 barrier for electrons from Al₀.₂₅Ga₀.₇₅N into amorphous Si₃N₄, at its (0001) face, is 0.70 eV (94%) over one laboratory's measurement. At the nitride's K centre (a dangling bond on Si with three N behind it), HSE06 had the neutral's spin on that Si, as measured, at 6 of 6 sites, and the measured negative U at 2 of 6 sites (with no value at 1). The mean of its two levels was 1.22 eV too low (27% of the gap). This is no independent check. "}]}, {"quantity": "the level +3/+1 with the passivant, in eV over the valence edge of the material that each member names", "methods_and_checks": [{"for": ["0%: a vacancy of N, with GaN"], "about": "Plane-wave PAW DFT, with waves that fade out about a cutoff of 510 eV and end at 561, the one k-point (¼, ¼, ¼) and 0.01 eV of Gaussian smearing. The meta-GGA r²SCAN and the screened hybrid HSE06 each relaxed all the atoms, at a fixed lattice. The learned potential PET-MAD proposed the forms. Each defect is in its lowest held charge, and a group such as OH is whole unless a note says otherwise. A layer's band edges are calculated apart, in the same functional on a k-mesh, and lined up by the potential at its inner atoms. They are the bulk material's, and lack a thin layer's confinement, though a monolayer's are those of the lone sheet. A crystal's have r²SCAN's shift from spin–orbit coupling, which nothing else has, and a glass's lie in the tails of its bands. Against 10 measured activation energies of H₂'s reaction with dangling bonds and of the H's loss, with zero-point terms, HSE06 was 0.35 eV off on average (16% of their size). That missed our marks, but beat predicting no change between like cases. The others' mean misses were: HISS 0.36 eV (17%), r²SCAN 0.39 eV (18%). At the Si and Ge of a channel, its barriers counted from H₂ in the gas were on average 0.33 eV too low (21%), and its energies to free an H atom 0.48 eV too high (18%). Some of the measured barriers count from H₂ dissolved in the oxide, which could move that first error by 0.1 eV (6%) either way. Those are all in Si, SiGe, SiC or SiO₂, and no other material's, passivant's or step's energy was checked. r²SCAN's anharmonic X–H stretches were on average 2.6% from 12 measured ones, some of them on free surfaces. That failed our check, as it did no better between like cases than predicting no change. Against 10 measured levels of dangling bonds at Si and SiC under SiO₂, HSE06 was 0.58 eV off on average (28% of the gap). That failed our check, as it did no better between like cases than predicting no change. On Si its +1/0 levels were on average 0.31 eV too low (28%), and its 0/−1 levels 0.13 eV too high (12%). On SiC those of a C adatom over a second-layer C, which may not be the measured centre, were 2.01 eV too high (62%). On the hollow site, which was tried afterwards, its +1/0 level was 0.43 eV too low (13%), and its 0/−1 level 0.92 eV too high (28%). Against 46 measured levels of main-group defects in bulk crystals, placed in the middle of such stacks' channels, HSE06 gave a value for 43, and was 0.13 eV off on average (7% of the gap). That missed our marks, but beat predicting no change between like cases. Against 24 measured levels of transition metals placed likewise, HSE06 was 0.18 eV off on average (13% of the gap). That passed our check. Against 9 measured levels in insulators, which are less surely assigned, HSE06 gave a value for 7, and was 0.54 eV off on average (8% of the insulator's calculated gap), mostly too low. That missed our marks, but beat predicting no change between like cases. Against 36 measured valence offsets at insulators, HSE06 was 0.73 eV off on average (36% of their size), mostly too low. That missed our marks, but beat predicting no change between like cases. HSE06's isotropic hyperfine couplings were a median of 22% from 9 measured ones. That missed our marks, but beat predicting no change between like cases. For Si₃N₄ on the polar faces of GaN, the HSE06 barrier for holes from amorphous Si₃N₄ into GaN, at its (0001) face, is 0.10 eV (23%) over the median of 4 laboratories' measurements, which span 1.6 eV. For Si₃N₄ on the polar faces of GaN, the HSE06 barrier for holes from GaN into amorphous Si₃N₄, at its (000-1) face, is 0.51 eV (11% of the latter layer's calculated gap) under the median of 2 laboratories' measurements. At the nitride's K centre (a dangling bond on Si with three N behind it), HSE06 had the neutral's spin on that Si, as measured, at 6 of 6 sites, and the measured negative U at 2 of 6 sites (with no value at 1). The mean of its two levels was 1.22 eV too low (27% of the gap). This is no independent check. "}, {"for": ["25%: a vacancy of N, with Al₀.₂₅Ga₀.₇₅N"], "about": "Plane-wave PAW DFT, with waves that fade out about a cutoff of 510 eV and end at 561, the one k-point (¼, ¼, ¼) and 0.01 eV of Gaussian smearing. The meta-GGA r²SCAN and the screened hybrid HSE06 each relaxed all the atoms, at a fixed lattice. The learned potential PET-MAD proposed the forms. Each defect is in its lowest held charge, and a group such as OH is whole unless a note says otherwise. A layer's band edges are calculated apart, in the same functional on a k-mesh, and lined up by the potential at its inner atoms. They are the bulk material's, and lack a thin layer's confinement, though a monolayer's are those of the lone sheet. A crystal's have r²SCAN's shift from spin–orbit coupling, which nothing else has, and a glass's lie in the tails of its bands. Against 10 measured activation energies of H₂'s reaction with dangling bonds and of the H's loss, with zero-point terms, HSE06 was 0.35 eV off on average (16% of their size). That missed our marks, but beat predicting no change between like cases. The others' mean misses were: HISS 0.36 eV (17%), r²SCAN 0.39 eV (18%). At the Si and Ge of a channel, its barriers counted from H₂ in the gas were on average 0.33 eV too low (21%), and its energies to free an H atom 0.48 eV too high (18%). Some of the measured barriers count from H₂ dissolved in the oxide, which could move that first error by 0.1 eV (6%) either way. Those are all in Si, SiGe, SiC or SiO₂, and no other material's, passivant's or step's energy was checked. r²SCAN's anharmonic X–H stretches were on average 2.6% from 12 measured ones, some of them on free surfaces. That failed our check, as it did no better between like cases than predicting no change. Against 10 measured levels of dangling bonds at Si and SiC under SiO₂, HSE06 was 0.58 eV off on average (28% of the gap). That failed our check, as it did no better between like cases than predicting no change. On Si its +1/0 levels were on average 0.31 eV too low (28%), and its 0/−1 levels 0.13 eV too high (12%). On SiC those of a C adatom over a second-layer C, which may not be the measured centre, were 2.01 eV too high (62%). On the hollow site, which was tried afterwards, its +1/0 level was 0.43 eV too low (13%), and its 0/−1 level 0.92 eV too high (28%). Against 46 measured levels of main-group defects in bulk crystals, placed in the middle of such stacks' channels, HSE06 gave a value for 43, and was 0.13 eV off on average (7% of the gap). That missed our marks, but beat predicting no change between like cases. Against 24 measured levels of transition metals placed likewise, HSE06 was 0.18 eV off on average (13% of the gap). That passed our check. Against 9 measured levels in insulators, which are less surely assigned, HSE06 gave a value for 7, and was 0.54 eV off on average (8% of the insulator's calculated gap), mostly too low. That missed our marks, but beat predicting no change between like cases. Against 36 measured valence offsets at insulators, HSE06 was 0.73 eV off on average (36% of their size), mostly too low. That missed our marks, but beat predicting no change between like cases. HSE06's isotropic hyperfine couplings were a median of 22% from 9 measured ones. That missed our marks, but beat predicting no change between like cases. For Si₃N₄ on the polar faces of Al₀.₂₅Ga₀.₇₅N, the HSE06 barrier for holes from Al₀.₂₅Ga₀.₇₅N into amorphous Si₃N₄, at its (0001) face, is 0.83 eV (19% of the latter layer's calculated gap) under one laboratory's measurement. For Si₃N₄ on the polar faces of Al₀.₂₅Ga₀.₇₅N, the HSE06 barrier for electrons from Al₀.₂₅Ga₀.₇₅N into amorphous Si₃N₄, at its (0001) face, is 0.70 eV (94%) over one laboratory's measurement. At the nitride's K centre (a dangling bond on Si with three N behind it), HSE06 had the neutral's spin on that Si, as measured, at 6 of 6 sites, and the measured negative U at 2 of 6 sites (with no value at 1). The mean of its two levels was 1.22 eV too low (27% of the gap). This is no independent check. "}]}, {"quantity": "the level +2/+1 with the passivant, in eV over the valence edge of the material that each member names", "methods_and_checks": [{"for": ["0%: a vacancy of N, with GaN"], "about": "Plane-wave PAW DFT, with waves that fade out about a cutoff of 510 eV and end at 561, the one k-point (¼, ¼, ¼) and 0.01 eV of Gaussian smearing. The meta-GGA r²SCAN and the screened hybrid HSE06 each relaxed all the atoms, at a fixed lattice. The learned potential PET-MAD proposed the forms. Each defect is in its lowest held charge, and a group such as OH is whole unless a note says otherwise. A layer's band edges are calculated apart, in the same functional on a k-mesh, and lined up by the potential at its inner atoms. They are the bulk material's, and lack a thin layer's confinement, though a monolayer's are those of the lone sheet. A crystal's have r²SCAN's shift from spin–orbit coupling, which nothing else has, and a glass's lie in the tails of its bands. Against 10 measured activation energies of H₂'s reaction with dangling bonds and of the H's loss, with zero-point terms, HSE06 was 0.35 eV off on average (16% of their size). That missed our marks, but beat predicting no change between like cases. The others' mean misses were: HISS 0.36 eV (17%), r²SCAN 0.39 eV (18%). At the Si and Ge of a channel, its barriers counted from H₂ in the gas were on average 0.33 eV too low (21%), and its energies to free an H atom 0.48 eV too high (18%). Some of the measured barriers count from H₂ dissolved in the oxide, which could move that first error by 0.1 eV (6%) either way. Those are all in Si, SiGe, SiC or SiO₂, and no other material's, passivant's or step's energy was checked. r²SCAN's anharmonic X–H stretches were on average 2.6% from 12 measured ones, some of them on free surfaces. That failed our check, as it did no better between like cases than predicting no change. Against 10 measured levels of dangling bonds at Si and SiC under SiO₂, HSE06 was 0.58 eV off on average (28% of the gap). That failed our check, as it did no better between like cases than predicting no change. On Si its +1/0 levels were on average 0.31 eV too low (28%), and its 0/−1 levels 0.13 eV too high (12%). On SiC those of a C adatom over a second-layer C, which may not be the measured centre, were 2.01 eV too high (62%). On the hollow site, which was tried afterwards, its +1/0 level was 0.43 eV too low (13%), and its 0/−1 level 0.92 eV too high (28%). Against 46 measured levels of main-group defects in bulk crystals, placed in the middle of such stacks' channels, HSE06 gave a value for 43, and was 0.13 eV off on average (7% of the gap). That missed our marks, but beat predicting no change between like cases. Against 24 measured levels of transition metals placed likewise, HSE06 was 0.18 eV off on average (13% of the gap). That passed our check. Against 9 measured levels in insulators, which are less surely assigned, HSE06 gave a value for 7, and was 0.54 eV off on average (8% of the insulator's calculated gap), mostly too low. That missed our marks, but beat predicting no change between like cases. Against 36 measured valence offsets at insulators, HSE06 was 0.73 eV off on average (36% of their size), mostly too low. That missed our marks, but beat predicting no change between like cases. HSE06's isotropic hyperfine couplings were a median of 22% from 9 measured ones. That missed our marks, but beat predicting no change between like cases. For Si₃N₄ on the polar faces of GaN, the HSE06 barrier for holes from amorphous Si₃N₄ into GaN, at its (0001) face, is 0.10 eV (23%) over the median of 4 laboratories' measurements, which span 1.6 eV. For Si₃N₄ on the polar faces of GaN, the HSE06 barrier for holes from GaN into amorphous Si₃N₄, at its (000-1) face, is 0.51 eV (11% of the latter layer's calculated gap) under the median of 2 laboratories' measurements. At the nitride's K centre (a dangling bond on Si with three N behind it), HSE06 had the neutral's spin on that Si, as measured, at 6 of 6 sites, and the measured negative U at 2 of 6 sites (with no value at 1). The mean of its two levels was 1.22 eV too low (27% of the gap). This is no independent check. "}, {"for": ["25%: a vacancy of N, with Al₀.₂₅Ga₀.₇₅N"], "about": "Plane-wave PAW DFT, with waves that fade out about a cutoff of 510 eV and end at 561, the one k-point (¼, ¼, ¼) and 0.01 eV of Gaussian smearing. The meta-GGA r²SCAN and the screened hybrid HSE06 each relaxed all the atoms, at a fixed lattice. The learned potential PET-MAD proposed the forms. Each defect is in its lowest held charge, and a group such as OH is whole unless a note says otherwise. A layer's band edges are calculated apart, in the same functional on a k-mesh, and lined up by the potential at its inner atoms. They are the bulk material's, and lack a thin layer's confinement, though a monolayer's are those of the lone sheet. A crystal's have r²SCAN's shift from spin–orbit coupling, which nothing else has, and a glass's lie in the tails of its bands. Against 10 measured activation energies of H₂'s reaction with dangling bonds and of the H's loss, with zero-point terms, HSE06 was 0.35 eV off on average (16% of their size). That missed our marks, but beat predicting no change between like cases. The others' mean misses were: HISS 0.36 eV (17%), r²SCAN 0.39 eV (18%). At the Si and Ge of a channel, its barriers counted from H₂ in the gas were on average 0.33 eV too low (21%), and its energies to free an H atom 0.48 eV too high (18%). Some of the measured barriers count from H₂ dissolved in the oxide, which could move that first error by 0.1 eV (6%) either way. Those are all in Si, SiGe, SiC or SiO₂, and no other material's, passivant's or step's energy was checked. r²SCAN's anharmonic X–H stretches were on average 2.6% from 12 measured ones, some of them on free surfaces. That failed our check, as it did no better between like cases than predicting no change. Against 10 measured levels of dangling bonds at Si and SiC under SiO₂, HSE06 was 0.58 eV off on average (28% of the gap). That failed our check, as it did no better between like cases than predicting no change. On Si its +1/0 levels were on average 0.31 eV too low (28%), and its 0/−1 levels 0.13 eV too high (12%). On SiC those of a C adatom over a second-layer C, which may not be the measured centre, were 2.01 eV too high (62%). On the hollow site, which was tried afterwards, its +1/0 level was 0.43 eV too low (13%), and its 0/−1 level 0.92 eV too high (28%). Against 46 measured levels of main-group defects in bulk crystals, placed in the middle of such stacks' channels, HSE06 gave a value for 43, and was 0.13 eV off on average (7% of the gap). That missed our marks, but beat predicting no change between like cases. Against 24 measured levels of transition metals placed likewise, HSE06 was 0.18 eV off on average (13% of the gap). That passed our check. Against 9 measured levels in insulators, which are less surely assigned, HSE06 gave a value for 7, and was 0.54 eV off on average (8% of the insulator's calculated gap), mostly too low. That missed our marks, but beat predicting no change between like cases. Against 36 measured valence offsets at insulators, HSE06 was 0.73 eV off on average (36% of their size), mostly too low. That missed our marks, but beat predicting no change between like cases. HSE06's isotropic hyperfine couplings were a median of 22% from 9 measured ones. That missed our marks, but beat predicting no change between like cases. For Si₃N₄ on the polar faces of Al₀.₂₅Ga₀.₇₅N, the HSE06 barrier for holes from Al₀.₂₅Ga₀.₇₅N into amorphous Si₃N₄, at its (0001) face, is 0.83 eV (19% of the latter layer's calculated gap) under one laboratory's measurement. For Si₃N₄ on the polar faces of Al₀.₂₅Ga₀.₇₅N, the HSE06 barrier for electrons from Al₀.₂₅Ga₀.₇₅N into amorphous Si₃N₄, at its (0001) face, is 0.70 eV (94%) over one laboratory's measurement. At the nitride's K centre (a dangling bond on Si with three N behind it), HSE06 had the neutral's spin on that Si, as measured, at 6 of 6 sites, and the measured negative U at 2 of 6 sites (with no value at 1). The mean of its two levels was 1.22 eV too low (27% of the gap). This is no independent check. "}]}, {"quantity": "the level +1/0 with the passivant, in eV over the valence edge of the material that each member names", "methods_and_checks": [{"for": ["0%: a vacancy of N, with GaN"], "about": "Plane-wave PAW DFT, with waves that fade out about a cutoff of 510 eV and end at 561, the one k-point (¼, ¼, ¼) and 0.01 eV of Gaussian smearing. The meta-GGA r²SCAN and the screened hybrid HSE06 each relaxed all the atoms, at a fixed lattice. The learned potential PET-MAD proposed the forms. Each defect is in its lowest held charge, and a group such as OH is whole unless a note says otherwise. A layer's band edges are calculated apart, in the same functional on a k-mesh, and lined up by the potential at its inner atoms. They are the bulk material's, and lack a thin layer's confinement, though a monolayer's are those of the lone sheet. A crystal's have r²SCAN's shift from spin–orbit coupling, which nothing else has, and a glass's lie in the tails of its bands. Against 10 measured activation energies of H₂'s reaction with dangling bonds and of the H's loss, with zero-point terms, HSE06 was 0.35 eV off on average (16% of their size). That missed our marks, but beat predicting no change between like cases. The others' mean misses were: HISS 0.36 eV (17%), r²SCAN 0.39 eV (18%). At the Si and Ge of a channel, its barriers counted from H₂ in the gas were on average 0.33 eV too low (21%), and its energies to free an H atom 0.48 eV too high (18%). Some of the measured barriers count from H₂ dissolved in the oxide, which could move that first error by 0.1 eV (6%) either way. Those are all in Si, SiGe, SiC or SiO₂, and no other material's, passivant's or step's energy was checked. r²SCAN's anharmonic X–H stretches were on average 2.6% from 12 measured ones, some of them on free surfaces. That failed our check, as it did no better between like cases than predicting no change. Against 10 measured levels of dangling bonds at Si and SiC under SiO₂, HSE06 was 0.58 eV off on average (28% of the gap). That failed our check, as it did no better between like cases than predicting no change. On Si its +1/0 levels were on average 0.31 eV too low (28%), and its 0/−1 levels 0.13 eV too high (12%). On SiC those of a C adatom over a second-layer C, which may not be the measured centre, were 2.01 eV too high (62%). On the hollow site, which was tried afterwards, its +1/0 level was 0.43 eV too low (13%), and its 0/−1 level 0.92 eV too high (28%). Against 46 measured levels of main-group defects in bulk crystals, placed in the middle of such stacks' channels, HSE06 gave a value for 43, and was 0.13 eV off on average (7% of the gap). That missed our marks, but beat predicting no change between like cases. Against 24 measured levels of transition metals placed likewise, HSE06 was 0.18 eV off on average (13% of the gap). That passed our check. Against 9 measured levels in insulators, which are less surely assigned, HSE06 gave a value for 7, and was 0.54 eV off on average (8% of the insulator's calculated gap), mostly too low. That missed our marks, but beat predicting no change between like cases. Against 36 measured valence offsets at insulators, HSE06 was 0.73 eV off on average (36% of their size), mostly too low. That missed our marks, but beat predicting no change between like cases. HSE06's isotropic hyperfine couplings were a median of 22% from 9 measured ones. That missed our marks, but beat predicting no change between like cases. For Si₃N₄ on the polar faces of GaN, the HSE06 barrier for holes from amorphous Si₃N₄ into GaN, at its (0001) face, is 0.10 eV (23%) over the median of 4 laboratories' measurements, which span 1.6 eV. For Si₃N₄ on the polar faces of GaN, the HSE06 barrier for holes from GaN into amorphous Si₃N₄, at its (000-1) face, is 0.51 eV (11% of the latter layer's calculated gap) under the median of 2 laboratories' measurements. At the nitride's K centre (a dangling bond on Si with three N behind it), HSE06 had the neutral's spin on that Si, as measured, at 6 of 6 sites, and the measured negative U at 2 of 6 sites (with no value at 1). The mean of its two levels was 1.22 eV too low (27% of the gap). This is no independent check. "}, {"for": ["25%: a vacancy of N, with Al₀.₂₅Ga₀.₇₅N"], "about": "Plane-wave PAW DFT, with waves that fade out about a cutoff of 510 eV and end at 561, the one k-point (¼, ¼, ¼) and 0.01 eV of Gaussian smearing. The meta-GGA r²SCAN and the screened hybrid HSE06 each relaxed all the atoms, at a fixed lattice. The learned potential PET-MAD proposed the forms. Each defect is in its lowest held charge, and a group such as OH is whole unless a note says otherwise. A layer's band edges are calculated apart, in the same functional on a k-mesh, and lined up by the potential at its inner atoms. They are the bulk material's, and lack a thin layer's confinement, though a monolayer's are those of the lone sheet. A crystal's have r²SCAN's shift from spin–orbit coupling, which nothing else has, and a glass's lie in the tails of its bands. Against 10 measured activation energies of H₂'s reaction with dangling bonds and of the H's loss, with zero-point terms, HSE06 was 0.35 eV off on average (16% of their size). That missed our marks, but beat predicting no change between like cases. The others' mean misses were: HISS 0.36 eV (17%), r²SCAN 0.39 eV (18%). At the Si and Ge of a channel, its barriers counted from H₂ in the gas were on average 0.33 eV too low (21%), and its energies to free an H atom 0.48 eV too high (18%). Some of the measured barriers count from H₂ dissolved in the oxide, which could move that first error by 0.1 eV (6%) either way. Those are all in Si, SiGe, SiC or SiO₂, and no other material's, passivant's or step's energy was checked. r²SCAN's anharmonic X–H stretches were on average 2.6% from 12 measured ones, some of them on free surfaces. That failed our check, as it did no better between like cases than predicting no change. Against 10 measured levels of dangling bonds at Si and SiC under SiO₂, HSE06 was 0.58 eV off on average (28% of the gap). That failed our check, as it did no better between like cases than predicting no change. On Si its +1/0 levels were on average 0.31 eV too low (28%), and its 0/−1 levels 0.13 eV too high (12%). On SiC those of a C adatom over a second-layer C, which may not be the measured centre, were 2.01 eV too high (62%). On the hollow site, which was tried afterwards, its +1/0 level was 0.43 eV too low (13%), and its 0/−1 level 0.92 eV too high (28%). Against 46 measured levels of main-group defects in bulk crystals, placed in the middle of such stacks' channels, HSE06 gave a value for 43, and was 0.13 eV off on average (7% of the gap). That missed our marks, but beat predicting no change between like cases. Against 24 measured levels of transition metals placed likewise, HSE06 was 0.18 eV off on average (13% of the gap). That passed our check. Against 9 measured levels in insulators, which are less surely assigned, HSE06 gave a value for 7, and was 0.54 eV off on average (8% of the insulator's calculated gap), mostly too low. That missed our marks, but beat predicting no change between like cases. Against 36 measured valence offsets at insulators, HSE06 was 0.73 eV off on average (36% of their size), mostly too low. That missed our marks, but beat predicting no change between like cases. HSE06's isotropic hyperfine couplings were a median of 22% from 9 measured ones. That missed our marks, but beat predicting no change between like cases. For Si₃N₄ on the polar faces of Al₀.₂₅Ga₀.₇₅N, the HSE06 barrier for holes from Al₀.₂₅Ga₀.₇₅N into amorphous Si₃N₄, at its (0001) face, is 0.83 eV (19% of the latter layer's calculated gap) under one laboratory's measurement. For Si₃N₄ on the polar faces of Al₀.₂₅Ga₀.₇₅N, the HSE06 barrier for electrons from Al₀.₂₅Ga₀.₇₅N into amorphous Si₃N₄, at its (0001) face, is 0.70 eV (94%) over one laboratory's measurement. At the nitride's K centre (a dangling bond on Si with three N behind it), HSE06 had the neutral's spin on that Si, as measured, at 6 of 6 sites, and the measured negative U at 2 of 6 sites (with no value at 1). The mean of its two levels was 1.22 eV too low (27% of the gap). This is no independent check. "}]}, {"quantity": "the level +1/−1 with the passivant, in eV over the valence edge of the material that each member names", "methods_and_checks": [{"for": ["0%: a vacancy of N, with GaN"], "about": "Plane-wave PAW DFT, with waves that fade out about a cutoff of 510 eV and end at 561, the one k-point (¼, ¼, ¼) and 0.01 eV of Gaussian smearing. The meta-GGA r²SCAN and the screened hybrid HSE06 each relaxed all the atoms, at a fixed lattice. The learned potential PET-MAD proposed the forms. Each defect is in its lowest held charge, and a group such as OH is whole unless a note says otherwise. A layer's band edges are calculated apart, in the same functional on a k-mesh, and lined up by the potential at its inner atoms. They are the bulk material's, and lack a thin layer's confinement, though a monolayer's are those of the lone sheet. A crystal's have r²SCAN's shift from spin–orbit coupling, which nothing else has, and a glass's lie in the tails of its bands. Against 10 measured activation energies of H₂'s reaction with dangling bonds and of the H's loss, with zero-point terms, HSE06 was 0.35 eV off on average (16% of their size). That missed our marks, but beat predicting no change between like cases. The others' mean misses were: HISS 0.36 eV (17%), r²SCAN 0.39 eV (18%). At the Si and Ge of a channel, its barriers counted from H₂ in the gas were on average 0.33 eV too low (21%), and its energies to free an H atom 0.48 eV too high (18%). Some of the measured barriers count from H₂ dissolved in the oxide, which could move that first error by 0.1 eV (6%) either way. Those are all in Si, SiGe, SiC or SiO₂, and no other material's, passivant's or step's energy was checked. r²SCAN's anharmonic X–H stretches were on average 2.6% from 12 measured ones, some of them on free surfaces. That failed our check, as it did no better between like cases than predicting no change. Against 10 measured levels of dangling bonds at Si and SiC under SiO₂, HSE06 was 0.58 eV off on average (28% of the gap). That failed our check, as it did no better between like cases than predicting no change. On Si its +1/0 levels were on average 0.31 eV too low (28%), and its 0/−1 levels 0.13 eV too high (12%). On SiC those of a C adatom over a second-layer C, which may not be the measured centre, were 2.01 eV too high (62%). On the hollow site, which was tried afterwards, its +1/0 level was 0.43 eV too low (13%), and its 0/−1 level 0.92 eV too high (28%). Against 46 measured levels of main-group defects in bulk crystals, placed in the middle of such stacks' channels, HSE06 gave a value for 43, and was 0.13 eV off on average (7% of the gap). That missed our marks, but beat predicting no change between like cases. Against 24 measured levels of transition metals placed likewise, HSE06 was 0.18 eV off on average (13% of the gap). That passed our check. Against 9 measured levels in insulators, which are less surely assigned, HSE06 gave a value for 7, and was 0.54 eV off on average (8% of the insulator's calculated gap), mostly too low. That missed our marks, but beat predicting no change between like cases. Against 36 measured valence offsets at insulators, HSE06 was 0.73 eV off on average (36% of their size), mostly too low. That missed our marks, but beat predicting no change between like cases. HSE06's isotropic hyperfine couplings were a median of 22% from 9 measured ones. That missed our marks, but beat predicting no change between like cases. For Si₃N₄ on the polar faces of GaN, the HSE06 barrier for holes from amorphous Si₃N₄ into GaN, at its (0001) face, is 0.10 eV (23%) over the median of 4 laboratories' measurements, which span 1.6 eV. For Si₃N₄ on the polar faces of GaN, the HSE06 barrier for holes from GaN into amorphous Si₃N₄, at its (000-1) face, is 0.51 eV (11% of the latter layer's calculated gap) under the median of 2 laboratories' measurements. At the nitride's K centre (a dangling bond on Si with three N behind it), HSE06 had the neutral's spin on that Si, as measured, at 6 of 6 sites, and the measured negative U at 2 of 6 sites (with no value at 1). The mean of its two levels was 1.22 eV too low (27% of the gap). This is no independent check. "}, {"for": ["25%: a vacancy of N, with Al₀.₂₅Ga₀.₇₅N"], "about": "Plane-wave PAW DFT, with waves that fade out about a cutoff of 510 eV and end at 561, the one k-point (¼, ¼, ¼) and 0.01 eV of Gaussian smearing. The meta-GGA r²SCAN and the screened hybrid HSE06 each relaxed all the atoms, at a fixed lattice. The learned potential PET-MAD proposed the forms. Each defect is in its lowest held charge, and a group such as OH is whole unless a note says otherwise. A layer's band edges are calculated apart, in the same functional on a k-mesh, and lined up by the potential at its inner atoms. They are the bulk material's, and lack a thin layer's confinement, though a monolayer's are those of the lone sheet. A crystal's have r²SCAN's shift from spin–orbit coupling, which nothing else has, and a glass's lie in the tails of its bands. Against 10 measured activation energies of H₂'s reaction with dangling bonds and of the H's loss, with zero-point terms, HSE06 was 0.35 eV off on average (16% of their size). That missed our marks, but beat predicting no change between like cases. The others' mean misses were: HISS 0.36 eV (17%), r²SCAN 0.39 eV (18%). At the Si and Ge of a channel, its barriers counted from H₂ in the gas were on average 0.33 eV too low (21%), and its energies to free an H atom 0.48 eV too high (18%). Some of the measured barriers count from H₂ dissolved in the oxide, which could move that first error by 0.1 eV (6%) either way. Those are all in Si, SiGe, SiC or SiO₂, and no other material's, passivant's or step's energy was checked. r²SCAN's anharmonic X–H stretches were on average 2.6% from 12 measured ones, some of them on free surfaces. That failed our check, as it did no better between like cases than predicting no change. Against 10 measured levels of dangling bonds at Si and SiC under SiO₂, HSE06 was 0.58 eV off on average (28% of the gap). That failed our check, as it did no better between like cases than predicting no change. On Si its +1/0 levels were on average 0.31 eV too low (28%), and its 0/−1 levels 0.13 eV too high (12%). On SiC those of a C adatom over a second-layer C, which may not be the measured centre, were 2.01 eV too high (62%). On the hollow site, which was tried afterwards, its +1/0 level was 0.43 eV too low (13%), and its 0/−1 level 0.92 eV too high (28%). Against 46 measured levels of main-group defects in bulk crystals, placed in the middle of such stacks' channels, HSE06 gave a value for 43, and was 0.13 eV off on average (7% of the gap). That missed our marks, but beat predicting no change between like cases. Against 24 measured levels of transition metals placed likewise, HSE06 was 0.18 eV off on average (13% of the gap). That passed our check. Against 9 measured levels in insulators, which are less surely assigned, HSE06 gave a value for 7, and was 0.54 eV off on average (8% of the insulator's calculated gap), mostly too low. That missed our marks, but beat predicting no change between like cases. Against 36 measured valence offsets at insulators, HSE06 was 0.73 eV off on average (36% of their size), mostly too low. That missed our marks, but beat predicting no change between like cases. HSE06's isotropic hyperfine couplings were a median of 22% from 9 measured ones. That missed our marks, but beat predicting no change between like cases. For Si₃N₄ on the polar faces of Al₀.₂₅Ga₀.₇₅N, the HSE06 barrier for holes from Al₀.₂₅Ga₀.₇₅N into amorphous Si₃N₄, at its (0001) face, is 0.83 eV (19% of the latter layer's calculated gap) under one laboratory's measurement. For Si₃N₄ on the polar faces of Al₀.₂₅Ga₀.₇₅N, the HSE06 barrier for electrons from Al₀.₂₅Ga₀.₇₅N into amorphous Si₃N₄, at its (0001) face, is 0.70 eV (94%) over one laboratory's measurement. At the nitride's K centre (a dangling bond on Si with three N behind it), HSE06 had the neutral's spin on that Si, as measured, at 6 of 6 sites, and the measured negative U at 2 of 6 sites (with no value at 1). The mean of its two levels was 1.22 eV too low (27% of the gap). This is no independent check. "}]}, {"quantity": "the level 0/−1 with the passivant, in eV over the valence edge of the material that each member names", "methods_and_checks": [{"for": ["0%: a vacancy of N, with GaN"], "about": "Plane-wave PAW DFT, with waves that fade out about a cutoff of 510 eV and end at 561, the one k-point (¼, ¼, ¼) and 0.01 eV of Gaussian smearing. The meta-GGA r²SCAN and the screened hybrid HSE06 each relaxed all the atoms, at a fixed lattice. The learned potential PET-MAD proposed the forms. Each defect is in its lowest held charge, and a group such as OH is whole unless a note says otherwise. A layer's band edges are calculated apart, in the same functional on a k-mesh, and lined up by the potential at its inner atoms. They are the bulk material's, and lack a thin layer's confinement, though a monolayer's are those of the lone sheet. A crystal's have r²SCAN's shift from spin–orbit coupling, which nothing else has, and a glass's lie in the tails of its bands. Against 10 measured activation energies of H₂'s reaction with dangling bonds and of the H's loss, with zero-point terms, HSE06 was 0.35 eV off on average (16% of their size). That missed our marks, but beat predicting no change between like cases. The others' mean misses were: HISS 0.36 eV (17%), r²SCAN 0.39 eV (18%). At the Si and Ge of a channel, its barriers counted from H₂ in the gas were on average 0.33 eV too low (21%), and its energies to free an H atom 0.48 eV too high (18%). Some of the measured barriers count from H₂ dissolved in the oxide, which could move that first error by 0.1 eV (6%) either way. Those are all in Si, SiGe, SiC or SiO₂, and no other material's, passivant's or step's energy was checked. r²SCAN's anharmonic X–H stretches were on average 2.6% from 12 measured ones, some of them on free surfaces. That failed our check, as it did no better between like cases than predicting no change. Against 10 measured levels of dangling bonds at Si and SiC under SiO₂, HSE06 was 0.58 eV off on average (28% of the gap). That failed our check, as it did no better between like cases than predicting no change. On Si its +1/0 levels were on average 0.31 eV too low (28%), and its 0/−1 levels 0.13 eV too high (12%). On SiC those of a C adatom over a second-layer C, which may not be the measured centre, were 2.01 eV too high (62%). On the hollow site, which was tried afterwards, its +1/0 level was 0.43 eV too low (13%), and its 0/−1 level 0.92 eV too high (28%). Against 46 measured levels of main-group defects in bulk crystals, placed in the middle of such stacks' channels, HSE06 gave a value for 43, and was 0.13 eV off on average (7% of the gap). That missed our marks, but beat predicting no change between like cases. Against 24 measured levels of transition metals placed likewise, HSE06 was 0.18 eV off on average (13% of the gap). That passed our check. Against 9 measured levels in insulators, which are less surely assigned, HSE06 gave a value for 7, and was 0.54 eV off on average (8% of the insulator's calculated gap), mostly too low. That missed our marks, but beat predicting no change between like cases. Against 36 measured valence offsets at insulators, HSE06 was 0.73 eV off on average (36% of their size), mostly too low. That missed our marks, but beat predicting no change between like cases. HSE06's isotropic hyperfine couplings were a median of 22% from 9 measured ones. That missed our marks, but beat predicting no change between like cases. For Si₃N₄ on the polar faces of GaN, the HSE06 barrier for holes from amorphous Si₃N₄ into GaN, at its (0001) face, is 0.10 eV (23%) over the median of 4 laboratories' measurements, which span 1.6 eV. For Si₃N₄ on the polar faces of GaN, the HSE06 barrier for holes from GaN into amorphous Si₃N₄, at its (000-1) face, is 0.51 eV (11% of the latter layer's calculated gap) under the median of 2 laboratories' measurements. At the nitride's K centre (a dangling bond on Si with three N behind it), HSE06 had the neutral's spin on that Si, as measured, at 6 of 6 sites, and the measured negative U at 2 of 6 sites (with no value at 1). The mean of its two levels was 1.22 eV too low (27% of the gap). This is no independent check. "}, {"for": ["25%: a vacancy of N, with Al₀.₂₅Ga₀.₇₅N"], "about": "Plane-wave PAW DFT, with waves that fade out about a cutoff of 510 eV and end at 561, the one k-point (¼, ¼, ¼) and 0.01 eV of Gaussian smearing. The meta-GGA r²SCAN and the screened hybrid HSE06 each relaxed all the atoms, at a fixed lattice. The learned potential PET-MAD proposed the forms. Each defect is in its lowest held charge, and a group such as OH is whole unless a note says otherwise. A layer's band edges are calculated apart, in the same functional on a k-mesh, and lined up by the potential at its inner atoms. They are the bulk material's, and lack a thin layer's confinement, though a monolayer's are those of the lone sheet. A crystal's have r²SCAN's shift from spin–orbit coupling, which nothing else has, and a glass's lie in the tails of its bands. Against 10 measured activation energies of H₂'s reaction with dangling bonds and of the H's loss, with zero-point terms, HSE06 was 0.35 eV off on average (16% of their size). That missed our marks, but beat predicting no change between like cases. The others' mean misses were: HISS 0.36 eV (17%), r²SCAN 0.39 eV (18%). At the Si and Ge of a channel, its barriers counted from H₂ in the gas were on average 0.33 eV too low (21%), and its energies to free an H atom 0.48 eV too high (18%). Some of the measured barriers count from H₂ dissolved in the oxide, which could move that first error by 0.1 eV (6%) either way. Those are all in Si, SiGe, SiC or SiO₂, and no other material's, passivant's or step's energy was checked. r²SCAN's anharmonic X–H stretches were on average 2.6% from 12 measured ones, some of them on free surfaces. That failed our check, as it did no better between like cases than predicting no change. Against 10 measured levels of dangling bonds at Si and SiC under SiO₂, HSE06 was 0.58 eV off on average (28% of the gap). That failed our check, as it did no better between like cases than predicting no change. On Si its +1/0 levels were on average 0.31 eV too low (28%), and its 0/−1 levels 0.13 eV too high (12%). On SiC those of a C adatom over a second-layer C, which may not be the measured centre, were 2.01 eV too high (62%). On the hollow site, which was tried afterwards, its +1/0 level was 0.43 eV too low (13%), and its 0/−1 level 0.92 eV too high (28%). Against 46 measured levels of main-group defects in bulk crystals, placed in the middle of such stacks' channels, HSE06 gave a value for 43, and was 0.13 eV off on average (7% of the gap). That missed our marks, but beat predicting no change between like cases. Against 24 measured levels of transition metals placed likewise, HSE06 was 0.18 eV off on average (13% of the gap). That passed our check. Against 9 measured levels in insulators, which are less surely assigned, HSE06 gave a value for 7, and was 0.54 eV off on average (8% of the insulator's calculated gap), mostly too low. That missed our marks, but beat predicting no change between like cases. Against 36 measured valence offsets at insulators, HSE06 was 0.73 eV off on average (36% of their size), mostly too low. That missed our marks, but beat predicting no change between like cases. HSE06's isotropic hyperfine couplings were a median of 22% from 9 measured ones. That missed our marks, but beat predicting no change between like cases. For Si₃N₄ on the polar faces of Al₀.₂₅Ga₀.₇₅N, the HSE06 barrier for holes from Al₀.₂₅Ga₀.₇₅N into amorphous Si₃N₄, at its (0001) face, is 0.83 eV (19% of the latter layer's calculated gap) under one laboratory's measurement. For Si₃N₄ on the polar faces of Al₀.₂₅Ga₀.₇₅N, the HSE06 barrier for electrons from Al₀.₂₅Ga₀.₇₅N into amorphous Si₃N₄, at its (0001) face, is 0.70 eV (94%) over one laboratory's measurement. At the nitride's K centre (a dangling bond on Si with three N behind it), HSE06 had the neutral's spin on that Si, as measured, at 6 of 6 sites, and the measured negative U at 2 of 6 sites (with no value at 1). The mean of its two levels was 1.22 eV too low (27% of the gap). This is no independent check. "}]}]}